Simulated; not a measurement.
{"series": "Ions by the loss of OMe from Zn(OMe)X, in the gas", "what_changes": "the ligand X", "about": "These values are gathered from the members' own records, and the series may have further members that aren't given here. A pair of members is compared in the methods that have both. The methods disagree on it if two put it in opposite orders, each by more than any stated margin, and it's otherwise too close to tell if one is within that margin. Signs are counted likewise. A percentage is null where the mean size is within the margin. Agreement between methods doesn't show that they're right.", "quantities": [{"quantity": "the threshold at 0 K of dissociative attachment, with the electron on what is lost, in eV", "methods_and_checks": ["A threshold is the least energy that an electron has to bring for the parts at rest, with no barrier or resonance calculated, and a negative one means that the step gives out energy. Single points in PySCF, in a triple-zeta basis with diffuse functions (quadruple zeta for CCSD(T)), on ωB97X-D3(BJ) structures, with a shared spin–orbit shift and, unless the value is vertical, zero-point energy. A member may never have been made. Each ion has the lowest form that any start reached. Other isomers weren't searched for, and may lie lower. Thresholds of attachment aren't checked against measurements."], "members": [{"member": "e⁻ + ZnH(OMe) → ZnH + OCH3⁻ (X = H)", "ωB97M-V": 2.18, "PBE0-D3(BJ)": 2.09, "r²SCAN-D4": 2.1, "B2GP-PLYP-D3(BJ)": 2.23, "CCSD(T)": 2.34}, {"member": "e⁻ + ZnMe(OMe) → ZnMe + OCH3⁻ (X = Me)", "ωB97M-V": 2.21, "PBE0-D3(BJ)": 2.12, "r²SCAN-D4": 2.13, "B2GP-PLYP-D3(BJ)": 2.24, "CCSD(T)": 2.35}, {"member": "e⁻ + ZnEt(OMe) → ZnEt + OCH3⁻ (X = Et)", "ωB97M-V": 2.15, "PBE0-D3(BJ)": 2.06, "r²SCAN-D4": 2.06, "B2GP-PLYP-D3(BJ)": 2.16, "CCSD(T)": 2.29}, {"member": "e⁻ + ZnCl(OMe) → ZnCl + OCH3⁻ (X = Cl)", "ωB97M-V": 1.96, "PBE0-D3(BJ)": 1.88, "r²SCAN-D4": 1.88, "B2GP-PLYP-D3(BJ)": 1.99, "CCSD(T)": 2.14}, {"member": "e⁻ + Zn(OMe)2 → Zn(OMe) + OCH3⁻ (X = OMe, methoxo)", "ωB97M-V": 2.02, "PBE0-D3(BJ)": 1.92, "r²SCAN-D4": 1.91, "B2GP-PLYP-D3(BJ)": 2.04, "CCSD(T)": 2.17}], "agreement": {"margin": 0.05, "all methods": {"on_each_member's_sign": {"agree": 5, "disagree": 0}, "on_each_pair's_order": {"agree": 7, "disagree": 0, "too_close_to_tell": 3}}, "PBE0-D3(BJ) against ωB97M-V": {"on_each_member's_sign": {"agree": 5, "disagree": 0}, "on_each_pair's_order": {"agree": 7, "disagree": 0, "too_close_to_tell": 3}, "mean_difference": -0.09, "mean_absolute_difference_as_percent_of_the_mean_size": 4.3, "mean_absolute_difference_in_changes_between_members_as_percent_of_their_mean_size": 6.1}, "r²SCAN-D4 against ωB97M-V": {"on_each_member's_sign": {"agree": 5, "disagree": 0}, "on_each_pair's_order": {"agree": 7, "disagree": 0, "too_close_to_tell": 3}, "mean_difference": -0.088, "mean_absolute_difference_as_percent_of_the_mean_size": 4.2, "mean_absolute_difference_in_changes_between_members_as_percent_of_their_mean_size": 10.6}, "B2GP-PLYP-D3(BJ) against ωB97M-V": {"on_each_member's_sign": {"agree": 5, "disagree": 0}, "on_each_pair's_order": {"agree": 7, "disagree": 0, "too_close_to_tell": 3}, "mean_difference": 0.028, "mean_absolute_difference_as_percent_of_the_mean_size": 1.3, "mean_absolute_difference_in_changes_between_members_as_percent_of_their_mean_size": 13.6}, "CCSD(T) against ωB97M-V": {"on_each_member's_sign": {"agree": 5, "disagree": 0}, "on_each_pair's_order": {"agree": 7, "disagree": 0, "too_close_to_tell": 3}, "mean_difference": 0.154, "mean_absolute_difference_as_percent_of_the_mean_size": 7.3, "mean_absolute_difference_in_changes_between_members_as_percent_of_their_mean_size": 15.2}}}, {"quantity": "the threshold at 0 K of dissociative ionisation, in eV", "methods_and_checks": ["A threshold is the least energy that an electron has to bring for the parts at rest, with no barrier or resonance calculated, and a negative one means that the step gives out energy. Single points in PySCF, in a triple-zeta basis with diffuse functions (quadruple zeta for CCSD(T)), on ωB97X-D3(BJ) structures, with a shared spin–orbit shift and, unless the value is vertical, zero-point energy. A member may never have been made. Each ion has the lowest form that any start reached. Other isomers weren't searched for, and may lie lower. The check that follows covers only the members that are marked as within it. On 16 measured thresholds of dissociative ionisation (of halomethanes, three hydrides and three carbonyls), ωB97M-V is off by a mean of 0.25 eV (2.1%), which passes the limit of 3% that was set beforehand, as do its trends."], "members": [{"member": "e⁻ + ZnH(OMe) → ZnH⁺ + OCH3 + 2 e⁻ (X = H)", "ωB97M-V": 11.46, "PBE0-D3(BJ)": 11.4, "r²SCAN-D4": 11.59, "B2GP-PLYP-D3(BJ)": 11.6, "CCSD(T)": 11.69}, {"member": "e⁻ + ZnMe(OMe) → ZnMe⁺ + OCH3 + 2 e⁻ (X = Me)", "ωB97M-V": 10.92, "PBE0-D3(BJ)": 10.8, "r²SCAN-D4": 10.96, "B2GP-PLYP-D3(BJ)": 10.97, "CCSD(T)": 11.13}, {"member": "e⁻ + ZnEt(OMe) → ZnEt⁺ + OCH3 + 2 e⁻ (X = Et)", "ωB97M-V": 10.59, "PBE0-D3(BJ)": 10.42, "r²SCAN-D4": 10.54, "B2GP-PLYP-D3(BJ)": 10.6, "CCSD(T)": 10.79}, {"member": "e⁻ + ZnCl(OMe) → ZnCl⁺ + OCH3 + 2 e⁻ (X = Cl)", "ωB97M-V": 12.3, "PBE0-D3(BJ)": 12.22, "r²SCAN-D4": 12.4, "B2GP-PLYP-D3(BJ)": 12.41, "CCSD(T)": 12.54}, {"member": "e⁻ + Zn(OMe)2 → Zn(OMe)⁺ + OCH3 + 2 e⁻ (X = OMe, methoxo)", "note": "In ωB97M-V the form found of Zn(OMe)⁺ lies 0.17 eV above Zn and OCH3⁺ (rearranged), so it's at best metastable, and a loose complex of those would be lower.", "ωB97M-V": 11.89, "PBE0-D3(BJ)": 11.72, "r²SCAN-D4": 11.8, "B2GP-PLYP-D3(BJ)": 11.9, "CCSD(T)": 12.05}], "agreement": {"margin": 0.05, "all methods": {"on_each_member's_sign": {"agree": 5, "disagree": 0}, "on_each_pair's_order": {"agree": 10, "disagree": 0}}, "PBE0-D3(BJ) against ωB97M-V": {"on_each_member's_sign": {"agree": 5, "disagree": 0}, "on_each_pair's_order": {"agree": 10, "disagree": 0}, "mean_difference": -0.12, "mean_absolute_difference_as_percent_of_the_mean_size": 1.0, "mean_absolute_difference_in_changes_between_members_as_percent_of_their_mean_size": 7.1}, "r²SCAN-D4 against ωB97M-V": {"on_each_member's_sign": {"agree": 5, "disagree": 0}, "on_each_pair's_order": {"agree": 10, "disagree": 0}, "mean_difference": 0.026, "mean_absolute_difference_as_percent_of_the_mean_size": 0.7, "mean_absolute_difference_in_changes_between_members_as_percent_of_their_mean_size": 13.4}, "B2GP-PLYP-D3(BJ) against ωB97M-V": {"on_each_member's_sign": {"agree": 5, "disagree": 0}, "on_each_pair's_order": {"agree": 10, "disagree": 0}, "mean_difference": 0.064, "mean_absolute_difference_as_percent_of_the_mean_size": 0.6, "mean_absolute_difference_in_changes_between_members_as_percent_of_their_mean_size": 8.2}, "CCSD(T) against ωB97M-V": {"on_each_member's_sign": {"agree": 5, "disagree": 0}, "on_each_pair's_order": {"agree": 10, "disagree": 0}, "mean_difference": 0.208, "mean_absolute_difference_as_percent_of_the_mean_size": 1.8, "mean_absolute_difference_in_changes_between_members_as_percent_of_their_mean_size": 4.3}}}, {"quantity": "the threshold at 0 K of dissociative attachment, with the electron on what remains, in eV", "methods_and_checks": ["A threshold is the least energy that an electron has to bring for the parts at rest, with no barrier or resonance calculated, and a negative one means that the step gives out energy. Single points in PySCF, in a triple-zeta basis with diffuse functions (quadruple zeta for CCSD(T)), on ωB97X-D3(BJ) structures, with a shared spin–orbit shift and, unless the value is vertical, zero-point energy. A member may never have been made. Each ion has the lowest form that any start reached. Other isomers weren't searched for, and may lie lower. Thresholds of attachment aren't checked against measurements."], "members": [{"member": "e⁻ + ZnH(OMe) → ZnH⁻ + OCH3 (X = H)", "ωB97M-V": 2.82, "PBE0-D3(BJ)": 2.7, "r²SCAN-D4": 2.75, "B2GP-PLYP-D3(BJ)": 3.01, "CCSD(T)": 3.03}, {"member": "e⁻ + ZnMe(OMe) → ZnMe⁻ + OCH3 (X = Me)", "ωB97M-V": 2.86, "PBE0-D3(BJ)": 2.75, "r²SCAN-D4": 2.79, "B2GP-PLYP-D3(BJ)": 2.97, "CCSD(T)": 3.04}, {"member": "e⁻ + ZnEt(OMe) → ZnEt⁻ + OCH3 (X = Et)", "ωB97M-V": 2.83, "PBE0-D3(BJ)": 2.73, "r²SCAN-D4": 2.76, "B2GP-PLYP-D3(BJ)": 2.94, "CCSD(T)": 3.01}, {"member": "e⁻ + ZnCl(OMe) → ZnCl⁻ + OCH3 (X = Cl)", "ωB97M-V": 1.27, "PBE0-D3(BJ)": 1.19, "r²SCAN-D4": 1.22, "B2GP-PLYP-D3(BJ)": 1.38, "CCSD(T)": 1.53}, {"member": "e⁻ + Zn(OMe)2 → Zn(OMe)⁻ + OCH3 (X = OMe, methoxo)", "ωB97M-V": 1.78, "PBE0-D3(BJ)": 1.7, "r²SCAN-D4": 1.7, "B2GP-PLYP-D3(BJ)": 1.92, "CCSD(T)": 2.02}], "agreement": {"margin": 0.05, "all methods": {"on_each_member's_sign": {"agree": 5, "disagree": 0}, "on_each_pair's_order": {"agree": 7, "disagree": 0, "too_close_to_tell": 3}}, "PBE0-D3(BJ) against ωB97M-V": {"on_each_member's_sign": {"agree": 5, "disagree": 0}, "on_each_pair's_order": {"agree": 7, "disagree": 0, "too_close_to_tell": 3}, "mean_difference": -0.098, "mean_absolute_difference_as_percent_of_the_mean_size": 4.2, "mean_absolute_difference_in_changes_between_members_as_percent_of_their_mean_size": 2.6}, "r²SCAN-D4 against ωB97M-V": {"on_each_member's_sign": {"agree": 5, "disagree": 0}, "on_each_pair's_order": {"agree": 7, "disagree": 0, "too_close_to_tell": 3}, "mean_difference": -0.068, "mean_absolute_difference_as_percent_of_the_mean_size": 2.9, "mean_absolute_difference_in_changes_between_members_as_percent_of_their_mean_size": 1.4}, "B2GP-PLYP-D3(BJ) against ωB97M-V": {"on_each_member's_sign": {"agree": 5, "disagree": 0}, "on_each_pair's_order": {"agree": 7, "disagree": 0, "too_close_to_tell": 3}, "mean_difference": 0.132, "mean_absolute_difference_as_percent_of_the_mean_size": 5.7, "mean_absolute_difference_in_changes_between_members_as_percent_of_their_mean_size": 4.5}, "CCSD(T) against ωB97M-V": {"on_each_member's_sign": {"agree": 5, "disagree": 0}, "on_each_pair's_order": {"agree": 7, "disagree": 0, "too_close_to_tell": 3}, "mean_difference": 0.214, "mean_absolute_difference_as_percent_of_the_mean_size": 9.3, "mean_absolute_difference_in_changes_between_members_as_percent_of_their_mean_size": 5.2}}}]}